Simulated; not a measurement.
{"formula": "LaMg2NbN4", "space_group": "Pmn2_1", "property": "point defect", "of": {"defect": "W on Nb's site"}, "method": {"name": "r²SCAN supercell at one k-point, searched from several starting structures in PBEsol, relaxed in VASP, given its energies by single points in our DFT code, corrected for its size, and set against HSE06's band edges", "program": "VASP 6.6.1 for the supercells' structures, with our DFT code for their energies, our DFT code for the band edges and the permittivity, and pydefect 0.10.1 for the correction", "known_error": "Twenty donors' levels were 0.15 eV from measured ones on average, but the seven deeper than 0.1 eV were 0.4 off and the worst 1.4; formation energies were 0.5 eV off for Schottky and Frenkel pairs, nearly all in halides, and a like calculation of neutral oxygen vacancies was 0.8 eV off. All those tests but the oxygen vacancies' had VASP's energies for the supercells, and not our DFT code's. The cells weren't relaxed again in our DFT code, which would usually change the energies only slightly."}, "notes": ["Charges from +1 to −1 were calculated, in a supercell of 64 atoms whose images lie 10.9 Å apart. There, at one mean-value k-point, away from Γ, VASP relaxed ten defect structures with PBEsol, and then, with r²SCAN, the best at each charge that the defect held. A relaxation stops, often at its first step in the second functional, once it is predicted to gain under 4 meV more in the first or 8 meV in the second, and that gain is counted. One that runs out of steps may have up to 50 meV left. The size correction (after Kumagai and Oba) uses a static permittivity of 11.6 to 15.5 by axis.", "Spin–orbit coupling is left out, though it is strong in the 5d shell of W, so any level or spin that involves that shell is less sure.", "The remaining notes are on the crystal's structure and ground state.", "The gap in r²SCAN is typically 20 to 30% too narrow, by our tests."], "caution": "Some of these results are doubtful; see the notes after them.", "structure": {"cell": {"a": 7.4, "b": 5.938, "c": 5.465}, "sites": [["La", "2a", 0, 0.1776, 0], ["Mg", "4b", 0.2493, 0.3316, 0.4846], ["Nb", "2a", 0, 0.8056, 0.4797], ["N", "2a", 0, 0.1352, 0.5322], ["N", "2a", 0, 0.786, 0.1245], ["N", "4b", 0.2162, 0.6608, 0.6055]], "relaxed_in": "r²SCAN", "starting_structure": "a calculated one from the Alexandria database"}, "values": {"host_band_gap_eV": 3.5, "stable_charges": [1, 0], "further_charges_may_be_stable": true, "transition_levels": [{"charges": "+1/0", "above_valence_band_eV": null, "below_conduction_band_eV": null}], "formation_energy_with_fermi_level_at_valence_band_top_eV": {"+1": -2.2, "0": null, "-1": 4.94}, "formation_energy_with_fermi_level_in_mid_gap_eV": -0.45, "growth_for_these_energies": {"favours_the_defect": "most", "chemical_potentials_from_elements_at_0_K_eV": {"W": -0.32, "Nb": -1.32}, "in_equilibrium_with": ["the phases into which the crystal would decompose, in its place", "solid Mg₂NbN₃ from the Materials Project", "solid MgWN₂ (structure by analogy)", "solid Mg₃WN₄ from OQMD"]}, "unpaired_electrons": {"+1": 0, "0": 1}}, "ground_state": {"method": "r²SCAN", "program": "our DFT code", "energy_above_hull_meV_per_atom": 10, "magnetic_order": "none"}, "notes_on_the_results": {"notes": ["Aligned by the mean electrostatic potential, HSE06's valence-band top lies 0.52 eV below r²SCAN's, and its conduction-band bottom 0.13 eV above r²SCAN's, whose gap is 2.85 eV with the supercell's settings. Unless it is said below, a deep level stays put while those edges move, so its depth changes by that edge's shift.", "The formation energies and levels are from single points in our DFT code with r²SCAN, at the same k-point, on the structures that VASP relaxed: the perfect cell's and the defect's at charges of +1, 0 and −1, and also as the trapped electron distorts it. The elements' energies are our DFT code's too, as the chemical potentials are. The structures, the spins, the orbitals that decide which states count and the relaxation that follows a capture are VASP's. So are r²SCAN's own gap and band edges above.", "It isn't known whether the defect can turn negative.", "At a charge of +1, it has 4 N at 1.87 to 1.89 Å, where Nb had 4 N at 1.94 to 1.98 Å. At a charge of 0 the defect has the localised electron. 38% of its orbital is on one W, with 25% in all on two La and 14% in all on two N nearby. The W's 4 bonds to N, of 1.87 to 1.89 Å, lengthen by between 0.01 and 0.09 Å.", "These energies put the crystal 10 meV per atom above its competing phases of other formulas, which is within the functional's error, so it is taken as level with them, which narrows the chemical potentials' range or fixes them.", "The following capture's numbers are only for information, and aren't settled, since the energy of one of its two charges isn't. At a charge of 0 the defect can capture a hole from the valence-band top, which frees 3.16 eV. The atoms then move, by 3.1 amu^½ Å in mass-weighted distance, and give 0.63 eV to phonons, so the emission peaks at 2.53 eV. Of that relaxation, 0.21 eV is the correction for the cell's size, mostly for the ions' polarisation beyond it. The motion and its forces are only those within the cell. By the forces that set off that motion, the phonons' mean energy is 70 meV, and so the Huang–Rhys factor is 9.0. That makes the band 0.49 eV wide at half its height in the cold, and 0.53 eV at 300 K. The two states' parabolas cross 2.6 eV up, which is the classical barrier to capture without light. Any error in HSE06's gap passes into these energies.", "Where W has a partly filled d or f shell, its levels are less sure, since r²SCAN misplaces such a shell. Much of the conduction-band bottom lies on La, whose 4f levels r²SCAN misplaces, so the defect's levels are less sure than usual.", "At a charge of 0 the electron is loosely trapped. In our tests such ones came out up to 1.1 eV deeper than in HSE06, so that charge's energy and levels aren't settled.", "These numbers aren't settled, and are only for information. With the Fermi level at the valence-band top, the formation energy came out at 0.96 eV at a charge of 0. A localised carrier's energy is from an orbital of the distorted cell without it, and moves with its band edge from r²SCAN to HSE06. Counted from the valence-band top, the runs put the level (+1/0) at 3.16 eV.", "N₂ is taken as no richer than at 1000 K and 1 bar, and all else is at 0 K. With the Fermi level less than 2.20 eV above the valence-band top its energy is below zero, so it would form until it had pushed the Fermi level back.", "Only the nearest neighbours are listed, so longer bonds may be left out. HSE06 often makes so wide a gap too narrow, by a few tenths of an eV or, in the widest, by over 2 eV, so levels may lie further from one edge or both than is given, and one just inside the true gap may be missed. The edges' error also passes into the formation energies of charged states, and of those with a shallow or localised carrier."]}, "run_times": {"this_property": ["Our DFT code, r²SCAN single point (16 atoms, 36 k-points): 10 s on 4 vCPUs (AMD EPYC).", "Our DFT code, HSE06 single point with band energies (16 atoms, 54 k-points, bands at 2 k-points): 1.7 min on 16 vCPUs (Intel Xeon).", "Our DFT code, r²SCAN single point with band energies (16 atoms, 72 k-points, bands at 4 k-points): 28 s on 4 vCPUs (Intel Xeon).", "Our DFT code, r²SCAN DFPT Γ-point phonons, permittivity and Born charges with their ground state (16 atoms, 36 k-points, further k-points of its own for the field's response): 41 s on 16 vCPUs (Intel Xeon).", "pydefect, finite-size charge corrections, 16 runs: 2 to 4 s each on 4 vCPUs, summing to 46 s.", "Our DFT code, r²SCAN single point, 5 runs (64 atoms, 1 k-point): from 21 s (charged cell) to 38 s (spin-polarised) on 4 vCPUs (Intel Xeon), summing to 2.3 min.", "Our DFT code, r²SCAN single point with band energies (16 atoms, 72 k-points, bands at 14 k-points): 14 s on 4 vCPUs (Intel Xeon).", "Its runs, timed or not, include those on the perfect crystal, and any on an element, but not those behind its hull of competing phases."]}}